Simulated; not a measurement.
{"formula": "K3As", "space_group": "P6_3/mmc", "property": "Seebeck coefficient against doping and temperature", "of": {"carriers": "electrons"}, "method": {"name": "Boltzmann equation at a constant relaxation time, on r²SCAN's bands with spin–orbit coupling and without rVV10", "program": "The DFT code and BoltzTraP2 26.3.1", "known_error": "In our tests on 18 doped crystals with gaps under 1 eV in r²SCAN, it missed 76 measured coefficients by 24 μV/K in the median, and nine in ten by under 100. Our checks add no k-points between the lines that a note describes, so a value can occasionally be off by several times what they show, above all where many bands cross near an edge, as in a supercell."}, "notes": ["The undoped values hang on the gap, and the coefficient above all on the assumption that electrons and holes have the same relaxation time. At 300 K they hold only for a perfect crystal, since a real one's defects can outnumber so few carriers.", "Each mass is that of one parabolic band with as many electrons and the same conductivity or Seebeck coefficient. Those are of the electrons alone, and count the undoped crystal's own among them.", "The values without an axis are for grains of all orientations side by side.", "While one sign of carrier conducts, the coefficient depends on how the relaxation time changes with energy, and not on its length. The second set of values has scattering in proportion to the density of states, which in doped crystals missed measurements by more, nearly always falling short, and sometimes had the wrong sign.", "The highest power factor is sought among the dopings of 10¹⁷ to 10²¹ per cm³ that give the coefficient the carriers' own sign, and leave the Fermi level within 0.5 eV of the gap.", "Doping only moves the Fermi level in the static crystal's bands, which is crude at 10²¹ per cm³. Phonon drag and polarons are left out, and whether the crystal can be so doped or so heated isn't calculated."], "caution": "Some of these results are doubtful; see the notes after them.", "values": {"net_doping_per_cm3": [1e+18, 1e+19, 1e+20, 1e+21], "seebeck_coefficient_microvolt_per_K": {"300 K": [-265, -103, -30, null], "600 K": [-322, -177, -60, null], "900 K": [-232, -203, -88, null]}, "seebeck_coefficient_with_scattering_by_density_of_states_microvolt_per_K": {"300 K": [-214, -62, -9, null], "600 K": [-272, -121, -20, null], "900 K": [-188, -145, -34, null]}, "seebeck_coefficient_by_axis_microvolt_per_K": {"a": {"300 K": [-266, -104, -30, null], "600 K": [-323, -178, -60, null], "900 K": [-233, -204, -89, null]}, "c": {"300 K": [-264, -102, -30, null], "600 K": [-321, -176, -59, null], "900 K": [-231, -202, -88, null]}}, "conductivity_over_relaxation_time_1e18_per_ohm_m_s": {"300 K": [0.16, 1.4, 10, null], "600 K": [0.2, 1.3, 9.9, null], "900 K": [0.95, 1.6, 9.5, null]}, "conductivity_over_relaxation_time_by_axis_1e18_per_ohm_m_s": {"a": {"300 K": [0.14, 1.3, 9.2, null], "600 K": [0.18, 1.2, 9.0, null], "900 K": [0.85, 1.4, 8.7, null]}, "c": {"300 K": [0.19, 1.7, 12, null], "600 K": [0.24, 1.6, 12, null], "900 K": [1.1, 1.9, 11, null]}}, "undoped_seebeck_coefficient_microvolt_per_K": {"300 K": -751, "600 K": -350, "900 K": -234}, "undoped_seebeck_coefficient_with_scattering_by_density_of_states_microvolt_per_K": {"300 K": -768, "600 K": -323, "900 K": -193}, "undoped_seebeck_coefficient_by_axis_microvolt_per_K": {"a": {"300 K": -749, "600 K": -351, "900 K": -235}, "c": {"300 K": -756, "600 K": -350, "900 K": -233}}, "undoped_conductivity_over_relaxation_time_1e18_per_ohm_m_s": {"300 K": 0.00025, "600 K": 0.11, "900 K": 0.89}, "undoped_conductivity_over_relaxation_time_by_axis_1e18_per_ohm_m_s": {"a": {"300 K": 0.00022, "600 K": 0.098, "900 K": 0.8}, "c": {"300 K": 0.0003, "600 K": 0.13, "900 K": 1.1}}, "undoped_carriers_of_each_sign_per_cm3": {"300 K": 1500000000000000.0, "600 K": 7.6e+17, "900 K": 7e+18}, "fermi_level_above_the_conduction_band_bottom_eV": {"300 K": [-0.01, 0.09, 0.36, null], "600 K": [-0.07, 0.06, 0.35, null], "900 K": [-0.01, 0.04, 0.33, null]}, "conductivity_mass_in_electron_masses": {"300 K": [0.18, 0.2, 0.28, null], "600 K": [0.2, 0.21, 0.29, null], "900 K": [0.23, 0.23, 0.3, null]}, "seebeck_mass_in_electron_masses": {"300 K": [0.17, 0.17, 0.22, null], "600 K": [0.18, 0.18, 0.22, null], "900 K": [0.19, 0.19, 0.22, null]}, "highest_power_factor_over_relaxation_time_1e10_W_per_m_K2_s": {"300 K": 1.6, "600 K": 4.4, "900 K": 8.0}, "doping_at_that_power_factor_per_cm3": {"300 K": 6e+18, "600 K": 2e+19, "900 K": 4e+19}, "seebeck_coefficient_at_that_power_factor_microvolt_per_K": {"300 K": -135, "600 K": -132, "900 K": -128}, "gap_of_these_bands_eV": 0.54}, "structure": {"cell": {"a": 5.748, "c": 10.164}, "sites": [["K", "2b", 0, 0, 0.25], ["K", "4f", "1/3", "2/3", 0.5816], ["As", "2c", "1/3", "2/3", 0.25]], "relaxed_in": "r²SCAN+rVV10", "starting_structure": "a measured one from the Crystallography Open Database"}, "ground_state": {"method": "r²SCAN+rVV10", "program": "dft", "energy_above_hull_meV_per_atom": 0, "magnetic_order": "none"}, "notes_on_the_results": {"notes": ["The undoped crystal's own electrons and holes change the coefficient by 10 μV/K or more up to 10¹⁸ per cm³ at 600 K and up to 10¹⁹ at 900 K, and the second set's often at heavier doping and lower temperature too. Those values hang on the gap, and on giving electrons and holes the same relaxation time. r²SCAN usually makes a gap too narrow. HSE06 gives these bands a gap of 0.71 eV.", "The bands have a gap of 0.54 eV, against a gap of 0.55 eV without spin–orbit coupling.", "Within 0.3 eV of their bottom, the conduction bands have minima at Γ (one valley).", "The sums count the calculated bands' states within 1.2 eV of the band edges, with BoltzTraP2's limit on the Fermi function's argument (fd._FD_XMAX) set to 60. For the second set, our script finds the mean squared velocity at each energy in bins of 0.005 meV, on up to eight randomly shifted k-meshes.", "BoltzTraP2 interpolated the bands from 225 k-points that symmetry leaves distinct, and misses further points near the edges by about 1 meV. The crystal's lattice planes lie up to 10.2 Å apart, so each k-point near a band edge was put on a line of 16 across the zone, at right angles to those planes. As a check, the sums were repeated with lines of half as many, and with a Fourier series that is smoother from one line to the next, each time with other random shifts. That changes the given tables of Seebeck coefficients and conductivities by 3% or less, with a coefficient's size taken as at least 86 μV/K and at most 500.", "A null Seebeck coefficient at one doping is where the Fermi level would lie over 0.5 eV beyond the gap, which wasn't calculated.", "The remaining notes are on the crystal's structure and ground state.", "At its size, the gap in r²SCAN+rVV10 is typically 20 to 40% too narrow, by our tests, and can be under half the real one."]}, "run_times": {"this_property": ["r²SCAN single point, 2 runs (8 atoms): 6 s (48 k-points) and 10 s (196 k-points) on 4 vCPUs (AMD EPYC).", "r²SCAN single point with band energies, 2 runs (8 atoms, 108 k-points): 6 s (bands at 12 k-points) and 15 s (bands at 65 k-points) on 4 vCPUs (AMD EPYC).", "r²SCAN+SOC single point with band energies, 3 runs (8 atoms, 75 k-points): from 7 s (bands at 13 k-points) to 23 s (bands at 89 k-points) on 16 vCPUs (Intel Xeon), summing to 50 s.", "r²SCAN+SOC single point with band energies (8 atoms, 75 k-points, bands at 145 k-points): 4.0 min on 4 vCPUs (Intel Xeon).", "BoltzTraP2, band interpolation and Boltzmann transport, 3 runs (8 atoms, 7 bands): from 6 s (149 irreducible k-points) to 7 s (225 irreducible k-points) on 4 vCPUs (AMD EPYC), summing to 19 s.", "BoltzTraP2, band interpolation and search for valleys (8 atoms, 7 bands, 86 irreducible k-points): 2 s on 4 vCPUs (Intel Xeon).", "Together these used 33 vCPU-minutes."]}}